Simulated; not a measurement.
{"formula": "Na2LaYF8", "space_group": "I-4m2", "property": "band gap", "method": {"name": "HSE06, without phonons or spin–orbit coupling, but for the values that name the coupling", "program": "dft"}, "values": {"band_gap_eV": 9.12, "gap_type": "direct", "valence_top_at": "Γ", "conduction_bottom_at": "Γ", "least_direct_gap_eV": 9.12, "band_gap_with_spin_orbit_eV": 9.09}, "structure": {"cell": {"a": 5.52, "c": 11.04}, "sites": [["Na", "2a", 0, 0, 0], ["Na", "2c", 0, 0.5, 0.25], ["La", "2b", 0, 0, 0.5], ["Y", "2d", 0, 0.5, 0.75], ["F", "16j", 0.2368, 0.2601, 0.6294]], "relaxed_in": "r²SCAN", "starting_structure": "a calculated one from the Alexandria database"}, "ground_state": {"method": "r²SCAN", "program": "dft", "energy_above_hull_meV_per_atom": 26, "band_gap_eV": 7.43, "magnetic_order": "none"}, "notes_on_the_results": {"notes": ["The gap with spin–orbit coupling is HSE06's, less the 0.03 eV that the coupling takes from the gap in r²SCAN on this structure."], "on_the_method": {"known_error": "In our tests on 19 halides to which it gave over 6 eV, HSE06 was 2 eV narrower than the measured gap on average."}}, "run_times": {"this_property": ["HSE06 single point with band energies (12 atoms, 32 k-points, bands at 4 k-points): 16 s on 16 vCPUs (AMD EPYC).", "r²SCAN+SOC single point with band energies (12 atoms, 75 k-points, with a search for the band edges over many further k-points): 22 s on 16 vCPUs (AMD EPYC).", "Together these used 10 vCPU-minutes.", "Of these, the runs added for a study of the band edges with spin–orbit coupling (methods run: r²SCAN+SOC) used 5.9 vCPU-minutes.", "A calculation may also rest on runs that weren't added for it."]}}